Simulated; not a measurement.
{"formula": "Na3Tl3VBr8", "space_group": "R-3m", "property": "magnetic ordering temperature, exchange couplings and magnons", "method": {"name": "r²SCAN+U+rVV10 (U = 1 eV on V) fit to collinear orders' energies, with a classical Monte Carlo", "program": "The DFT code and UppASD 6.0.2", "known_error": "On oxides and fluorides with a U it was mostly too low, and came within a quarter of the measured ordering temperature for 7 of 9 in our first test but only 1 of 11 in a second, where it gave 0.1 to 2 times the measured one, and it was far too high for a ferromagnetic iodide."}, "notes": ["These values belong to the calculated collinear order, which may well not be the real one, and another order would have others.", "The couplings are from the energies of collinear orders, with the relaxed crystal held. 6 runs were made, in cells of up to 30 atoms. The k-meshes have 12 to 16 points.", "The model leaves out anisotropy, which can hold a collinear order against a small gain.", "The Curie–Weiss temperature is much rougher than an ordering temperature, and can have the wrong sign where couplings compete.", "A coupling's neighbours are the number of such pairs that an atom of its first site has, on average.", "With the same couplings, quantum spins S would have mean-field and Curie–Weiss temperatures (S + 1)/S times as large as these classical ones.", "With a U the couplings and magnons may still be too strong. Classical spins order too low, which can hide that in the temperature.", "The values leave out spin–orbit coupling.", "The remaining notes are on the crystal's structure and ground state.", "In our tests on five chlorides and bromides, the gap in r²SCAN with a U was up to 1.5 eV too narrow.", "With spin–orbit coupling a gap in r²SCAN+U+rVV10 is usually too narrow, so it needn't be nearer the real one than the gap without.", "r²SCAN+U+rVV10 can choose the wrong magnetic order, or give one to a crystal that really has none."], "caution": "Some of these results are doubtful; see the notes after them.", "structure": {"cell": {"a": 8.411, "c": 23.015}, "sites": [["Na", "9d", 0.5, 0, 0.5], ["Tl", "9e", 0.5, 0, 0], ["V", "3b", 0, 0, 0.5], ["Br", "6c", 0, 0, 0.2378], ["Br", "18h", 0.153, 0.847, 0.566]], "relaxed_in": "r²SCAN+U+rVV10 (U = 1 eV on V)", "starting_structure": "a calculated one from the Alexandria database"}, "values": {"curie_temperature_K": null, "mean_field_temperature_K": null, "curie_weiss_temperature_K": -1.3, "model_keeps_the_order": false, "magnon_bandwidth_meV": null, "mean_spins_with_what_they_induce_μB": {"V": 3.0}, "chief_couplings": [{"pair": "V–V", "distance_Å": 8.41, "neighbours": 6, "J_meV": -0.03}, {"pair": "V–V", "distance_Å": 9.08, "neighbours": 6, "J_meV": -0.02}]}, "ground_state": {"method": "r²SCAN+U+rVV10", "program": "dft", "energy_above_hull_meV_per_atom": 42, "magnetic_order": "ferromagnetic", "kind_of_order_is_decided_in_this_method": false}, "notes_on_the_results": {"notes": ["They are fitted to E = −Σ J e·e over pairs of unit vectors, so a positive J favours parallel spins. There are 2 couplings, out to 9.1 Å, which take in those of longer bonds. The fit misses the energies by 0.00 meV per spin, where those energies span 0.23 meV per spin. One of the orders lies 0.23 meV per spin below the calculated order.", "All of one atom's couplings add up to: V −0.35 meV.", "Cooled in UppASD, the model ends in a spiral or canted state, 0.23 meV per spin below this order. In that state the V–V pairs at 8.41 Å that are parallel in this order have a mean cosine of −0.41, and the V–V pairs at 9.08 Å that are parallel in this order have a mean cosine of −0.25.", "In a classical Monte Carlo (UppASD) the cooled state orders at 0.15 K, against 0.46 K in mean field. Since that state isn't the collinear order that was calculated, neither of its temperatures is given as a value. In one direction the order has next to no stiffness, so the Monte Carlo's figure depends much on the shape of the sample that was simulated, and isn't given as a value.", "The remaining notes are on the crystal's structure and ground state.", "The magnetic order is undecided, since the lowest states are too close to rank with confidence. The spins lie 8.4 Å or more apart and hardly couple, so they would be paramagnetic at all but the lowest temperatures."]}, "run_times": {"this_property": ["r²SCAN+U+rVV10 single point, 6 runs (30 atoms, spin-polarised): from 11 s to 22 s (both of those: 12 k-points) on 16 vCPUs (Intel Xeon), summing to 95 s.", "UppASD, classical Heisenberg Monte Carlo temperature scan with the model's ground state (1 spin and 6 couplings per cell, supercells of some thousands of spins): 1.8 min on 16 vCPUs (AMD EPYC).", "Together these used 53 vCPU-minutes."]}}